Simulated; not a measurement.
{"formula": "YPt3Cu2", "space_group": "P6/mmm", "property": "Bader charges", "method": {"name": "r²SCAN, with Bader's analysis of the density", "program": "our DFT code", "known_error": "In our tests on over 100 crystals, our DFT code's and VASP's mean charges of an element differed by 0.01 e in the median, and by about 0.3 e at most, in perchlorates, where our DFT code's match a calculation with all the electrons."}, "notes": ["A Bader charge is not an oxidation state: in a salt it's usually smaller, and in an alloy it also counts how the atoms share the space.", "Our own script averages the atoms' charges, and gives any maximum of the density on a bond between two like atoms of a non-metal or metalloid to those atoms.", "Electrons between the atoms, as in an electride, count as an atom's unless the density has a maximum there.", "The values leave out spin–orbit coupling."], "structure": {"cell": {"a": 5.348, "c": 4.05}, "sites": [["Y", "1a", 0, 0, 0], ["Pt", "3g", 0.5, 0, 0.5], ["Cu", "2c", "1/3", "2/3", 0]], "relaxed_in": "r²SCAN", "starting_structure": "a calculated one from the Open Quantum Materials Database"}, "values": {"mean_charges_e": {"Y": 1.94, "Pt": -0.73, "Cu": 0.13}, "mean_basin_volumes_Å3": {"Y": 15.5, "Pt": 20.3, "Cu": 12.0}}, "ground_state": {"method": "r²SCAN", "program": "our DFT code", "energy_above_hull_meV_per_atom": 54, "magnetic_order": "none"}, "run_times": {"this_property": ["Our DFT code, r²SCAN single point with Bader charges (6 atoms, 972 k-points): 14 s on 4 vCPUs (Intel Xeon)."]}}